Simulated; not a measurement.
{"formula": "CoPO4", "space_group": "P2_1/c", "property": "electric field gradients and quadrupole couplings", "method": {"name": "r²SCAN+U (U = 2.3 eV on Co)", "program": "dft", "known_error": "In our tests on 74 crystals, none a known magnet or with a U, 83 quadrupole couplings lay typically 10% from the measured ones, but small ones can be far off, and in four salts with nearly degenerate d orbitals Fe's Mössbauer splittings were mostly 1.6 to 3 times too large."}, "notes": ["The gradients are for atoms at rest. Vzz is the tensor's principal value of largest size. A coupling is the size of eQVzz/h, for the isotope's tabulated quadrupole moment Q (Stone, IAEA, INDC(NDS)-0833, 2021). A site's number counts its element's sites in the structure's order.", "The gradients are those of the magnetic state, whose order, uneven filling of the orbitals or slight distortion can give a site a gradient or an asymmetry that the structure's symmetry forbids. Where it makes a site's atoms differ, the largest is given. An NQR line leaves out the hyperfine field of that order, which would split it.", "The remaining notes are on the crystal's structure and ground state.", "In our tests on oxides, the gap in r²SCAN with a U missed measured ones by 0.5 eV on average, and was about as often too wide as too narrow.", "r²SCAN+U can choose the wrong magnetic order, or give one to a crystal that really has none."], "caution": "The crystal's structure or ground state is in some doubt; see the notes after the results.", "values": {"sites": {"Co": {"Vzz_1e21_V_per_m2": 14.7, "asymmetry": 0.39, "Vzz_axis": "at 33° to its shortest bond (to O)", "isotope": "59Co", "quadrupole_coupling_size_MHz": 150, "highest_NQR_line_MHz": 31.6}, "P": {"Vzz_1e21_V_per_m2": -1.25, "asymmetry": 0.52}, "O1": {"Vzz_1e21_V_per_m2": 9.75, "asymmetry": 0.37, "isotope": "17O", "quadrupole_coupling_size_MHz": 6.04, "highest_NQR_line_MHz": 1.76}, "O2": {"Vzz_1e21_V_per_m2": 8.76, "asymmetry": 0.34, "isotope": "17O", "quadrupole_coupling_size_MHz": 5.42, "highest_NQR_line_MHz": 1.59}, "O3": {"Vzz_1e21_V_per_m2": 9.14, "asymmetry": 0.38, "isotope": "17O", "quadrupole_coupling_size_MHz": 5.66, "highest_NQR_line_MHz": 1.65}, "O4": {"Vzz_1e21_V_per_m2": 9.36, "asymmetry": 0.41, "isotope": "17O", "quadrupole_coupling_size_MHz": 5.79, "highest_NQR_line_MHz": 1.68}}}, "structure": {"cell": {"a": 5.179, "b": 8.903, "c": 8.058, "beta": 116.86}, "sites": [["Co", "4e", 0.2178, 0.2047, 0.5179], ["P", "4e", 0.1519, 0.579, 0.7899], ["O", "4e", 0.0949, 0.6386, 0.9486], ["O", "4e", 0.2042, 0.0916, 0.3133], ["O", "4e", 0.1008, 0.1103, 0.9019], ["O", "4e", 0.425, 0.6581, 0.8002]], "relaxed_in": "r²SCAN+U (U = 2.3 eV on Co)", "starting_structure": "a calculated one from the Materials Project"}, "ground_state": {"method": "r²SCAN+U", "program": "dft", "energy_above_hull_meV_per_atom": 72, "magnetic_order": "antiferromagnetic"}, "notes_on_the_results": {"notes": ["By Löwdin's projections, Co's d orbitals hold 6.86 electrons, and dxy + dx²−y² − (dxz + dyz)/2 − dz² is +0.64, with z along the axis of Vzz. These counts move charge from anions to cations, so they compare only between sites with like neighbours, and to about 0.03 electron. A positive imbalance makes Vzz more positive, but uneven p orbitals, which aren't counted, often outweigh it.", "The remaining notes are on the crystal's structure and ground state.", "The crystal's relaxation moved far from the starting structure.", "Started from a learned potential's guess instead, DFT relaxes the crystal into another form, with space group P2_1/c and 16.09 Å³ per atom, which is 4 meV per atom lower.", "Another structure of this formula, one from the Materials Project in space group Cmcm, lies 57 meV per atom below the crystal.", "Another structure of this formula, one from the Materials Project in space group Pnma, lies 50 meV per atom below the crystal.", "The electrons with a U may settle in several states, and this is the lowest that a search found in this cell."]}, "run_times": {"this_property": ["r²SCAN+U single point with electric field gradients (48 atoms, 60 k-points, spin-polarised): 38 s on 16 vCPUs (AMD EPYC).", "r²SCAN+U single point (48 atoms, 60 k-points, spin-polarised): 66 s on 16 vCPUs (AMD EPYC).", "Together these used 28 vCPU-minutes."]}}